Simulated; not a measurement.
{"property": "binding of a point defect to a dislocation", "host": "AlN", "host_structure": "wurtzite", "dislocation": "perfect basal screw dislocation", "burgers_vector": "1/3⟨11-20⟩, 3.11 Å long", "line": "⟨11-20⟩", "form": "shuffle set, in the middle of a six-membered ring (rings as seen along the line)", "defect": "Mn in place of Al", "series": ["Substitutes for Al, and its vacancy, at the perfect basal screw dislocation (shuffle set) in AlN, by defect", "Mn in place of Al at the dislocations of AlN, by dislocation"], "definition": "The defect's energy in the perfect crystal less that at its best place found at the core, each over the same cell without it, so that a positive value means attraction. The defect is defined by the atoms added and removed, and may take any shape. The main value has the Fermi level at the middle of each method's own gap, and on each side the charge that HSE06 makes stable there, among those found. The cores' own bands keep their filling.", "cell": "A periodic cell of 576 atoms, 12.4 Å long along the line, has two straight dislocations of opposite sign. Each lies 15 Å from the nearest other, and the cell was strained to cancel its mean stress, except along the line. They were begun undissociated, and the cell is too small for widely split partials. One dislocation takes the defect.", "method": "Plane-wave PAW DFT in our DFT code, at 0 K, with no vibrations or spin–orbit coupling. Every run has a cutoff of 330 eV (the middle of its fade, and below the program's default for many elements) and Gaussian smearing of 0.01 eV. r²SCAN relaxed the structures, at its own lattice. The values in HSE06 and a dielectric-dependent r²SCAN hybrid (23.6% exact exchange, which is 1/ε∞ in r²SCAN) are single points on those. Each supercell's energy follows our DFT code's search for lower electronic states, magnetic ones included. The reference is a perfect supercell of 576 atoms with the same length along the line. Forces are under 0.02 eV/Å, at the k-point (¼, ¼, ¼). Charged cells have Kumagai and Oba's correction, with r²SCAN's static permittivity (a mean of 8.2), and the two cells are aligned by the potential at the atoms farthest from the cores. A charge counts only where our own test finds its carriers bound to the defect, and not spread through the cell or along a core. A carrier that only a hybrid's own relaxation would trap is missed.", "search": "At the core the learned potential PET-OMat made 57 relaxations, from unlike sites and from random leaps. At each charge of the main search another learned potential relaxed 35 starts. DFT relaxed 16 structures: the lowest of those and some sites picked for their strain or bonding, and at other charges its own lowest and some with a bond opened. The perfect crystal was searched likewise, with 7 in DFT.", "known_errors": "This kind of calculation missed its small check against measurements. In Si, r²SCAN binds neutral O 44% and neutral B 90% more strongly than measured, and neutral Au 53% more weakly, though measurements average over sites. A weaker check of sites, mostly against images of nitride alloys, passed with 9 of 10: in eight cases in GaN, AlN and diamond (four from one experiment) r²SCAN puts the solute on the observed side of the core, as its size alone would, and in GaN it picks the dislocation that gathers more Al, but not the one that gathers more Mg. Binding energies in other hosts, and the charge levels, are unchecked. In 15 repeats, a cell with 1.8 times the atoms changed r²SCAN's binding by 0.025 eV (3%) on average, and by up to 0.08 eV (20%) for a charged dopant in GaAs. In 5, a longer line changed it by 0.016 eV (1%) on average. In 29 random cases, two searches from different seeds, one twice as wide and neither with exchanges of atoms, gave main values within 0.05 eV in 25. For a vacancy and an interstitial in SiC they differed by 0.6 and 0.7 eV (19 and 66%). In 6 cases the energy at some charge differed by over 0.1 eV, so the other charges and the levels are less sure. On 67 bindings in 14 semiconductors, r²SCAN in VASP differed by 0.024 eV (2%) on average, and at most by 0.18 eV (43%), for Cu in InP. That leaves out five in which VASP ended in another spin state, and those in which it gave no value. In 58 tests of r²SCAN, PBEsol and RPBE on small cells, these settings gave forces within 0.5% of those at 600 eV with the default cores.", "charge": {"at_the_core": -1, "in_the_perfect_crystal": -1}, "binding_energy_eV": {"r²SCAN": 1.05, "HSE06": 1.05, "dielectric-dependent r²SCAN hybrid": 1.13}, "agreement": "All find attraction. They span 0.08 eV, or 7% of their mean size.", "by_charge": {"+2": {"r²SCAN at the core": "4 N at 1.73–1.95 Å, 2.0 μB, but not stable while the clean core is neutral, so the core itself may hold these carriers", "r²SCAN in the perfect crystal": "4 N at 1.80–1.82 Å, 2.0 μB"}, "+1": {"r²SCAN at the core": "4 N at 1.83–2.08 Å, 3.0 μB", "r²SCAN in the perfect crystal": "4 N at 1.87–1.90 Å, 3.0 μB", "binding_eV": {"r²SCAN": 1.22, "HSE06": 1.21}}, "0": {"r²SCAN at the core": "4 N at 1.97–2.13 Å, 4.0 μB", "r²SCAN in the perfect crystal": "4 N at 1.92–1.99 Å, 4.0 μB", "binding_eV": {"r²SCAN": 1.41, "HSE06": 1.4}}, "−1": {"r²SCAN at the core": "4 N at 2.09–2.22 Å, 5.0 μB", "r²SCAN in the perfect crystal": "4 N at 2.05–2.07 Å, 5.0 μB", "binding_eV": {"r²SCAN": 1.05, "HSE06": 1.05}}, "−2": {"r²SCAN at the core": "4 N + 1 Al at 2.10–2.53 Å, 4.0 μB, but not stable while the clean core is neutral, so the core itself may hold these carriers", "r²SCAN in the perfect crystal": "4 N at 2.04–2.25 Å, 4.0 μB, and metastable, as freeing carriers to a band gains 0.62 eV"}}, "charge_levels": {"about": "Transitions between the charges that count, in eV above the perfect crystal's valence edge, so with no shallow, hydrogen-like ones. HSE06 has only the charges that r²SCAN makes stable, or nearly so, in or near its gap, at the core or in the crystal. The core's are given only within the window in which the clean core stays neutral, as judged by the clean array's bands and by opening a bond to trap two carriers, with like trials of one. Here it's narrowed by a deeper trap, which separate runs found by relaxing a guest's charged form without the guest.", "r²SCAN": {"crystal's_gap": 4.91, "in_the_perfect_crystal": {"+2/+1": 0.61, "+1/0": 1.22, "0/−1": 2.08}, "window": [0.28, 4.6], "at_the_core": {"+1/0": 1.02, "0/−1": 2.45}, "binding_eV_with_the_Fermi_level_at_the_window's_ends": [0.9, 1.05]}, "HSE06": {"crystal's_gap": 5.59, "in_the_perfect_crystal": {"+2/+1": 0.72, "+1/0": 1.32, "0/−1": 2.3}, "window": [0.27, 5.17], "at_the_core": {"+1/0": 1.14, "0/−1": 2.65}, "binding_eV_with_the_Fermi_level_at_the_window's_ends": [0.76, 1.05]}}, "by_place": {"about": "r²SCAN's binding at each unlike place that it relaxed, with the charge 0 there and in the perfect crystal.", "columns": ["x from the core's middle (Å)", "y", "the clean site's volume (% over the crystal's)", "nearest atoms", "binding (eV)"], "rows": [[1.0, -0.9, 3.4, "4 N at 1.97–2.13 Å", 1.41], [-0.7, 1.5, 2.7, "4 N at 1.91–2.12 Å", 1.17], [-1.7, -0.7, 0.8, "4 N at 1.88–2.16 Å", 1.0], [1.9, 1.7, -0.3, "4 N at 1.95–2.03 Å", 0.7], [7.3, 6.6, 0.0, "4 N at 1.91–1.99 Å", 0.03, "between the dislocations"]]}, "structures_in_r²SCAN": {"about": "Of the main states. Atoms are given in Å from the guest, with z along the line, and at the core y normal to (0001). The crystal's nearest neighbours are 1.89 Å apart. A Löwdin charge depends on its basis, and suits only a comparison of the two places.", "clean_core": {"period_ang": 3.11, "in_6.21_ang_of_line": {"rings_of_3_4_5_or_7_atoms": {}, "atoms_without_their_four_usual_neighbours": {}}, "shortest_and_longest_bonds_ang": {"Al–N": [1.84, 2.08]}, "least_and_greatest_bond_angle_deg": [91, 133]}, "at_the_core": {"ang_from_the_core's_middle": 1.3, "clean_site's_Voronoi_volume_percent_over_the_crystal's": 3.4, "clean_site's_neighbours": {"N": 4}, "electron's_potential_energy_at_the_clean_site_over_the_far_atoms'_eV": -0.65, "nearest_atoms": "4 N at 2.09–2.22 Å", "ang_off_its_site": 0.03, "host_atoms_that_moved_over_0.3_bonds": 0, "Lowdin_charge_e": 1.34, "moment_added_to_the_cell_muB": 5.0, "guest's_Hirshfeld_moment_muB": 4.33, "charge_correction_eV": 0.11, "atoms": ["Mn 0.00 0.00 0.00", "N 1.07 -0.61 1.69", "N 1.04 -0.66 -1.70", "N -1.85 -0.62 -0.96", "N -0.02 2.08 0.76", "Al -2.71 0.03 0.53", "Al 0.93 2.51 -0.82", "N -1.70 -0.58 2.27", "Al 0.97 -2.44 1.40", "Al 2.73 -0.01 -1.37", "N 0.03 -3.06 -0.22", "N -0.03 1.90 -2.41", "Al -1.77 -2.47 -0.66", "Al 0.01 -0.04 -3.12", "Al 0.04 0.00 3.13", "Al 0.97 -2.50 -1.74", "Al 2.77 0.02 1.77", "N -2.75 1.90 -0.03", "Al -1.75 2.52 1.40"]}, "in_the_perfect_crystal": {"nearest_atoms": "4 N at 2.05–2.07 Å", "ang_off_its_site": 0.02, "host_atoms_that_moved_over_0.3_bonds": 0, "Lowdin_charge_e": 1.31, "moment_added_to_the_cell_muB": 5.0, "guest's_Hirshfeld_moment_muB": 4.25, "charge_correction_eV": 0.11, "atoms": ["Mn 0.00 0.00 0.00", "N -0.98 -0.66 1.68", "N -0.98 -0.66 -1.68", "N 1.95 -0.66 0.00", "N 0.00 2.07 0.00", "Al 1.79 2.49 0.00", "Al -0.90 2.49 1.55", "Al -0.90 2.49 -1.56", "Al 1.80 -2.50 0.00", "Al -0.91 -2.50 1.56", "Al -0.91 -2.50 -1.57", "N 0.00 -3.10 0.00", "Al -0.01 -0.02 3.11", "Al -0.01 -0.02 -3.11", "Al 2.70 -0.02 1.55", "Al 2.70 -0.02 -1.55", "Al -2.70 -0.02 1.56", "Al -2.70 -0.02 -1.57"]}}, "run_times": ["r²SCAN relaxation of the host alone in the dipole's cell, with a search for lower electronic states, in our DFT code (576 atoms): 324 s on 16 vCPUs (AMD EPYC).", "a search of a defect's sites and shapes, with the learned potential PET-OMat, 2 runs (576 atoms): 162 to 381 s each on 16 vCPUs (AMD EPYC, Intel Xeon).", "r²SCAN relaxation of the defect in the dipole's cell, with a search for lower electronic states, in our DFT code, 16 runs (576 atoms): 30 to 48 s each on one H100.", "relaxations with a learned potential, and not DFT, 10 runs (576 atoms): 5 to 11 s each on one shared H100.", "HSE06 single point of the defect in the dipole's cell, with a search for lower electronic states, in our DFT code, 5 runs (576 atoms): 40 to 77 s each on one H100.", "HSE06 single point of the host alone in the dipole's cell, with a search for lower electronic states, in our DFT code (576 atoms): 27 s on one H200.", "r²SCAN relaxation of carriers that the clean core traps, in the dipole's cell, with a search for lower electronic states, in our DFT code, 4 runs (576 atoms): 396 to 1,771 s each on 16 vCPUs (AMD EPYC, Intel Xeon).", "HSE06 single point of carriers that the clean core traps, in the dipole's cell, with a search for lower electronic states, in our DFT code (576 atoms): 1,418 s on 32 vCPUs (AMD EPYC).", "dielectric-dependent r²SCAN hybrid single point of the defect in the dipole's cell, with a search for lower electronic states, in our DFT code (576 atoms): 65 s on one H100.", "dielectric-dependent r²SCAN hybrid single point of the host alone in the dipole's cell, with a search for lower electronic states, in our DFT code (576 atoms): 50 s on one H200.", "r²SCAN relaxation of the host alone in the perfect supercell, with a search for lower electronic states, in our DFT code (576 atoms): 280 s on 16 vCPUs (AMD EPYC).", "r²SCAN relaxation of the defect in the perfect supercell, with a search for lower electronic states, in our DFT code, 7 runs (576 atoms): 28 to 50 s each on one H100.", "HSE06 single point of the defect in the perfect supercell, with a search for lower electronic states, in our DFT code, 4 runs (576 atoms): 38 to 76 s each on one H100.", "HSE06 single point of the host alone in the perfect supercell, with a search for lower electronic states, in our DFT code (576 atoms): 33 s on one H100.", "dielectric-dependent r²SCAN hybrid single point of the defect in the perfect supercell, with a search for lower electronic states, in our DFT code (576 atoms): 70 s on one H100.", "dielectric-dependent r²SCAN hybrid single point of the host alone in the perfect supercell, with a search for lower electronic states, in our DFT code (576 atoms): 37 s on one H200."]}